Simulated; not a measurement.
{"step": "CoH* + H* → Co* + H2*", "face": "CoSi₂(110)", "about": "Part of a network of reactions for the thermal atomic layer deposition of CoSi2 on itself. The slab was cut from the crystal at rev-vdW-DF2's lattice (a = 5.349 Å), and is 7.6 Å thick, with its lowest 60% of atoms held and Co and Si outermost. In rev-vdW-DF2 its surface energy is 16% above that of the lowest face that was tried, (111), at chemical potentials midway between those of the film's equilibria with its two neighbouring solids. In rev-vdW-DF2's tests of this slab with Cl, CO and an adatom, a finer k-mesh than the energies' moved an energy of adsorption by up to 0.03 eV (1.8%), a wider cell (where the site was the same) by 0.02 eV (1.3%), and more held layers by 0.03 eV (1.8%), where the percentages are of those energies' mean size.", "method": "Plane-wave PAW DFT in our DFT code. rev-vdW-DF2 made the structures and vibrations, from starts that learned potentials proposed, and r²SCAN+rVV10, optB88-vdW and RPBE are single points on those structures. optB88-vdW is close kin to rev-vdW-DF2, so their agreement shows little, and RPBE has no dispersion, so it binds large fragments too weakly. A star marks what is adsorbed. Each fragment is alone in its cell on a clean face, where a film that grows is crowded and rough. Energies are electronic, with no zero-point energy unless they say so. The slab is Co30Si60, with its lowest 54 atoms held, in a cell of 1.21 nm² by 22.5 Å, with a dipole correction. Its k-mesh is 2×2 shifted for structures and 3×3 shifted for energies, which are extrapolated from a Gaussian smearing of 0.2 eV. Each energy had a search for lower electronic states. rev-vdW-DF2's also tested for a magnet, and the other methods have spin only where it found one. Wavenumbers are with the slab held still, so by the reduced mass the stretch of a bond to one of its atoms is too low, by up to about half where that atom is much the lighter. Reactants and products are each at their lowest found, and apart, from runs that aren't among those timed here. For a metal complex that any cycle doses, a whole silane, H2, O2, O3 and N2O, that is only among the forms in which it lands from the gas. Atoms count as bonded within 1.22 times the sum of their covalent radii plus 0.1 Å, and hollows of different stacking aren't told apart.", "search": "The learned potential PET-MAD began 18 scans and 40 guesses with the bonds half made, and refined the lowest, which it also tried at 24 other places. Another learned potential climbed from 32 copies of the lowest tops. DFT tried 1 of the lowest paths, and a lower one may exist. Moves between sites and conformers are taken to be faster than the step. One calculator jumped between all these structures, which is the likely cause of any warning on its trajectory's energy.", "known_errors": ["Against 15 barriers of small molecules on Ru, Rh, Ir and NiAl, derived from measurements (three are those of functionals that match molecular beams, one of them RPBE), the mean absolute error was 0.41 eV (46% of the mean size) in rev-vdW-DF2, 0.50 (55%) in r²SCAN+rVV10, 0.35 (39%) in optB88-vdW and 0.16 (18%) in RPBE. On average rev-vdW-DF2 put the 7 from the gas 0.56 eV (77%) too low, the 5 splittings on the surface 0.29 eV (31%) too low and the 3 recombinations 0.28 eV (22%) too high. In rev-vdW-DF2, 29 differences between them of over 0.2 eV (0.87 on average) were 58% off, and 86% had the right sign. So rev-vdW-DF2 missed our pass mark (0.2 eV and 25%, with differences under 50% off and 85% right in sign). RPBE met it. Trends between faces are barely tested. No measured case had a halogen, a precursor or a large ligand, or was on Mo or a silicide.", "In all 26 whole reactions that were checked against tabulated enthalpies (of metal halides, carbonyls and RuO₄), all four methods put the way from the gaseous precursor to the film too far uphill, by a mean 1.6 to 1.9 eV a molecule (47% to 57% of the mean size). Their spread doesn't show this error, and how it's shared among the steps is unknown.", "A random 162 steps were searched again on PET-MAD alone, about three times as hard and from another seed. In rev-vdW-DF2 its top was over 0.1 eV lower (about 14% of a typical barrier) in 24, and that much higher in 11. Only 10 of the lower ones were converged saddles that lead to the products, and those were at most 0.5 eV lower.", "As a test of the program alone, VASP made r²SCAN+rVV10 single points on the same structures for 1099 steps of smaller fragments without spin. Its barriers differed from our DFT code's by a mean 0.004 eV (0.6% of their mean size), and by at most 0.03."], "outcome": "On the lowest proposed path DFT couldn't converge this step's saddle, so the barrier is only an estimate, which may be too high or too low. The top is no stationary point: DFT relaxed it with its reacting coordinates held where PET-MAD's path was highest, and with springs on any other bond within the adsorbate that was about to part. ", "reaction_energy_eV": {"rev-vdW-DF2": 0.0, "r²SCAN+rVV10": 0.11, "optB88-vdW": -0.04, "RPBE": -0.08, "range": "0.19 eV, of values near zero (0.15 eV without RPBE)", "signs": "differ"}, "in_rev-vdW-DF2": {"apart": {"CoH*": "Co to 4 Co and 6 Si", "H*": "H to 1 Co and 1 Si", "Co*": "Co to 4 Co and 6 Si", "H2*": "H to 1 Co (×2)"}, "at_the_top": {"bonds_to_the_slab_Å": {"Co1–Si(s)": [2.32, 2.34, 2.36, 2.36, 2.38, 2.38], "Co1–Co(s)": [2.6, 2.6, 2.64, 2.65], "H2–Co(s)": [1.51], "H3–Co(s)": [1.52]}, "bader_charge_e": -0.4, "bader_charges_e": {"Co1": -0.25, "H2": -0.07, "H3": -0.08}, "work_function_eV": {"clean": 5.09, "with_it": 5.01}, "d_band_centre_of_the_bonded_atoms_when_clean_eV": -1.32, "largest_move_of_a_slab_atom_Å": 0.12, "wavenumbers_cm-1": "824i 205 209 220 393 425 434 1843 1966", "structure_Å": "Co1 0.00 0.00 -0.07; H2 -2.35 -0.79 1.61; H3 -3.23 -1.53 1.27; Co(s) -0.61 1.76 -1.88; Co(s) 0.63 -1.76 -1.88; Si(s) 1.33 0.46 -1.95; Si(s) -1.31 -0.46 -1.92; Co(s) -2.49 -0.88 0.11; Co(s) 2.49 0.87 -0.01; Si(s) -1.91 1.38 0.06; Si(s) -0.60 -2.28 0.05; Si(s) 0.66 2.28 0.07; Si(s) 1.93 -1.37 0.06"}}, "run_times": ["a search for a fragment's poses with the learned potential PET-MAD (92 atoms): 183 s on 16 vCPUs (AMD EPYC).", "a search for a step's saddles with the learned potential PET-MAD (93 atoms): 1,123 s on 16 vCPUs (Intel Xeon).", "rev-vdW-DF2 search for a saddle and its ends in our DFT code, with the learned potential PET-MAD choosing the steps (93 atoms): 1,326 s on 16 vCPUs (Intel Xeon).", "rev-vdW-DF2 relaxation of a slab in our DFT code (90 atoms): 25 s on 16 vCPUs (AMD EPYC).", "rev-vdW-DF2 single point on a slab in our DFT code, with a search for lower electronic states, 3 runs (90 to 93 atoms): 28 to 340 s each on 16 vCPUs (AMD EPYC).", "r²SCAN+rVV10 single point on a slab in our DFT code, with a search for lower electronic states, 2 runs (90 to 93 atoms): 116 to 234 s each on 16 vCPUs (AMD EPYC, Intel Xeon).", "optB88-vdW single point on a slab in our DFT code, with a search for lower electronic states, 2 runs (90 to 93 atoms): 35 to 46 s each on 16 vCPUs (AMD EPYC, Intel Xeon).", "RPBE single point on a slab in our DFT code, with a search for lower electronic states, 2 runs (90 to 93 atoms): 46 to 50 s each on 16 vCPUs (AMD EPYC, Intel Xeon).", "searches for saddles and their ends with a learned potential, and not DFT (93 atoms): 22 s on one shared H100.", "rev-vdW-DF2 force constants of an adsorbate by finite differences in our DFT code (93 atoms): 326 s on 16 vCPUs (AMD EPYC)."]}